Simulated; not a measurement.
{"formula": "La2Pd2Ge3", "space_group": "Cmcm", "property": "optical response and colour of a metal", "method": {"name": "r²SCAN", "program": "dft", "known_error": "In our tests on 21 metals, its reflectance near 633 nm missed the measured one by 4 percentage points in the median, but by 19 to 28 in copper, TiN and AuAl₂, and in an earlier test by 38 in VN."}, "notes": ["The spectrum is that of independent particles, without local fields or spin–orbit coupling. The free electrons' damping isn't calculated, but taken as 0.1 eV. The transitions between bands are smeared by 0.1 eV, and their lifetimes, which would smooth peaks and dips, are left out.", "A reflectance is a flat surface's at normal incidence, and the colour is that of its mirror reflection in daylight. They and ε are means over polarisations. The film is free-standing and has that mean ε, and the sunlight is AM1.5G. The sphere is far smaller than the wavelength, and a value for a range is a mean over photon energy.", "r²SCAN misplaces the f levels of La, so the transitions from or to them are unreliable.", "The lowest plasmon is taken as the first energy at which ε₁ rises through zero with an ε₂ under 2, or under 5 if that zero is sharp. The strongest peak of energy loss can lie far higher. Over 8 eV ε₁ often grazes zero, so the plasmon can be many eV wide, and another zero could have counted. Its energy hasn't been tested against measurement."], "values": {"unscreened_plasma_energy_of_free_electrons_eV": 2.32, "least_unscreened_plasma_energy_over_polarisations_eV": 1.76, "polarisation_of_plasmon_and_onset": "along a", "lowest_plasmon_eV": 13.62, "interband_onset_eV": null, "reflectance_percent": {"450 nm": 47, "550 nm": 49, "633 nm": 47, "650 nm": 46}, "permittivity_at_633_nm": {"ε1": 9.0, "ε2": 18}, "interband_ε2": {"0.5 eV": 37, "0.75 eV": 28, "1 eV": 27, "1.25 eV": 25, "1.5 eV": 15, "2 eV": 19, "3 eV": 14, "5 eV": 9.7}, "colour_CIELAB": {"L*": 75, "a*": -2, "b*": 1, "C*": 2}, "sunlight_absorbed_by_an_opaque_piece_percent": 49, "daylight_through_a_10_nm_film_percent": 23, "width_of_hyperbolic_range_eV": 0.0, "absorption_of_a_small_sphere_in_water_um2_per_um3": {"400 to 700 nm": 14, "700 to 1350 nm": 5.9}, "mean_interband_ε2_from_800_to_2500_nm": 26}, "structure": {"cell": {"a": 4.412, "b": 18.843, "c": 7.14}, "sites": [["La", "4c", 0, 0.055, 0.25], ["La", "4c", 0, 0.8426, 0.25], ["Pd", "8f", 0, 0.3035, 0.5498], ["Ge", "4c", 0, 0.2226, 0.25], ["Ge", "8f", 0, 0.4386, 0.069]], "relaxed_in": "r²SCAN", "starting_structure": "a calculated one from the Alexandria database"}, "ground_state": {"method": "r²SCAN", "program": "dft", "energy_above_hull_meV_per_atom": 41, "magnetic_order": "none"}, "notes_on_the_results": {"notes": ["The free electrons' plasma energy is 2.32 eV (2.8 along a, 1.8 along b and 2.3 along c). The plasmon is given for light polarised along a, where the crystal conducts best. That polarisation's ε₁ first rises through zero at 0.87 eV, but with an ε₂ of 29 that is too damped to count as a plasmon. The lowest zero that is sharp, or has little loss, is the plasmon at 13.62 eV.", "Up to 8 eV, the mean ε₂ of the transitions between bands has a local peak of 20 at 2.2 eV. For light polarised along a, the ε₂ of the transitions between bands is already over 1 at 0.3 eV, the lowest energy that is looked at, so no onset is given. A clear window, in which it stays under 1 just above the plasmon, is looked for only where the plasmon lies under 5 eV.", "At 633 nm, by axis, ε is 4.0 + 11i along a, 16 + 23i along b and 7.1 + 21i along c. Depending on the polarisation, it reflects 39% along a, 51% along b and 50% along c, a contrast of 12 points.", "The absorption of a small sphere of it in water has no strong, clear peak between 0.5 and 5 eV, but rises to 49 μm² per μm³ by 5 eV. The sphere's plasmon needs ε₁ near −3.5 and a small ε₂.", "From 3.63 eV to 5.49 eV, ε₁ is negative for one polarisation and positive for another, and that is the widest of several such stretches. But to count as hyperbolic it has to be larger in size than ε₂ in both, and no such range is 0.05 eV wide. Within that stretch it comes nearest at 4.49 eV, where ε is 1.5 + 9.0i along a, −1.4 + 8.5i along b and −1.1 + 11i along c."]}, "run_times": {"this_property": ["r²SCAN single point with independent-particle optics (14 atoms, 240 k-points, 120-point k-mesh for the optics, 254 bands, k·p interpolation between the k-points): 5.2 min on 4 vCPUs (AMD EPYC)."]}}